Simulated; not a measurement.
{"formula": "Na3In(PO4)2", "space_group": "C2/m", "property": "electric field gradients and quadrupole couplings", "method": {"name": "r²SCAN", "program": "dft", "known_error": "In our tests on 74 crystals, 83 quadrupole couplings of various elements lay typically 10% from the measured ones, and within 25% four times in five, though small ones can be far off."}, "notes": ["The gradients are for atoms at rest. Vzz is the tensor's principal value of largest size. A coupling is the size of eQVzz/h, for the isotope's tabulated quadrupole moment Q (Stone, IAEA, INDC(NDS)-0833, 2021). A site's number counts its element's sites in the structure's order.", "Spin–orbit coupling is left out, which can move the gradients at and beside In. In our tests it moved some heavy elements' by next to nothing, and Bi's in Bi₂Se₃ by over half.", "The remaining notes are on the crystal's structure and ground state.", "The gap in r²SCAN is typically 20 to 30% too narrow, by our tests."], "structure": {"cell": {"a": 8.636, "b": 5.465, "c": 7.023, "beta": 90.14}, "sites": [["Na", "2a", 0, 0, 0], ["Na", "4i", 0.3104, 0, 0.7852], ["In", "2c", 0, 0, 0.5], ["P", "4i", 0.3469, 0, 0.2774], ["O", "4i", 0.2454, 0, 0.4571], ["O", "4i", 0.2494, 0, 0.0989], ["O", "8j", 0.0452, 0.2701, 0.7214]], "relaxed_in": "r²SCAN", "starting_structure": "a measured one from the Crystallography Open Database"}, "values": {"sites": {"Na1": {"Vzz_1e21_V_per_m2": -1.66, "asymmetry": 0.33, "isotope": "23Na", "quadrupole_coupling_size_MHz": 4.17, "highest_NQR_line_MHz": 2.12}, "Na2": {"Vzz_1e21_V_per_m2": -1.59, "asymmetry": 0.27, "isotope": "23Na", "quadrupole_coupling_size_MHz": 4.0, "highest_NQR_line_MHz": 2.02}, "In": {"Vzz_1e21_V_per_m2": -4.35, "asymmetry": 0.6, "Vzz_axis": "at 23° to its shortest bond (to O)", "isotope": "115In", "quadrupole_coupling_size_MHz": 81.2, "highest_NQR_line_MHz": 13.1}, "P": {"Vzz_1e21_V_per_m2": -2.22, "asymmetry": 0.26}, "O1": {"Vzz_1e21_V_per_m2": 10.0, "asymmetry": 0.49, "isotope": "17O", "quadrupole_coupling_size_MHz": 6.2, "highest_NQR_line_MHz": 1.78}, "O2": {"Vzz_1e21_V_per_m2": 7.92, "asymmetry": 0.03, "isotope": "17O", "quadrupole_coupling_size_MHz": 4.9, "highest_NQR_line_MHz": 1.47}, "O3": {"Vzz_1e21_V_per_m2": 9.46, "asymmetry": 0.3, "isotope": "17O", "quadrupole_coupling_size_MHz": 5.85, "highest_NQR_line_MHz": 1.73}}}, "ground_state": {"method": "r²SCAN", "program": "dft", "energy_above_hull_meV_per_atom": 0, "magnetic_order": "none"}, "notes_on_the_results": {"notes": ["By Löwdin's projections, In's p orbital along the axis of Vzz holds 0.40 electrons, and the two across it 0.38 each on average. These counts move charge from anions to cations, so they compare only between sites with like neighbours, and to about 0.03 electron. In our tests an imbalance of under 0.2 electron followed the gradient poorly.", "The remaining notes are on the crystal's structure and ground state.", "The crystal's relaxation began in space group P2_1/m with 28 atoms in the primitive cell, and ended within 0.03 Å of the higher symmetry of space group C2/m."]}, "run_times": {"this_property": ["r²SCAN single point with electric field gradients (14 atoms, 240 k-points): 16 s on 4 vCPUs (AMD EPYC).", "r²SCAN single point (14 atoms, 240 k-points): 20 s on 4 vCPUs (AMD EPYC).", "Together these used 2.4 vCPU-minutes."]}}